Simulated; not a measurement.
{"formula": "LaMnCoSi2", "space_group": "I-4m2", "property": "surface energy and work function", "of": {"face": "(1 0 1)", "terminations": ["Mn, with Si at 0.47 Å beneath it as cut", "La, with Co at 0.95 Å beneath it as cut"]}, "method": {"name": "r²SCAN on a slab", "program": "dft", "known_error": "In our r²SCAN tests on four faces of Fe and Ni, work functions were 0.25 to 1.0 eV too low, and Fe's mean surface energy matched measurement; other magnets' are untested."}, "notes": ["The surface stress is rough: in our test on one face of a metal, it went from 0.8 to 1.9 N/m with the mesh and the thickness.", "The moments are sizes, for each element's outermost atoms, however deep those lie. Each is within a sphere whose radius is about 0.4 of its atom's shortest bond, so a change in that bond at the face changes the value by that alone.", "The cut breaks 17.7 La–Si (3.17 Å), 13.2 La–Mn (3.29 Å), 8.8 Mn–Co (2.89 Å), 4.4 Co–Si (2.41 Å), 4.4 La–Co (3.29 Å) and 4.4 Mn–Si (2.41 Å) bonds per nm², for the two new faces together.", "The slab's two sides differ, so its energy and stress are their means, and any pair of numbers is in the order of the terminations.", "The slab is bare and stoichiometric. A learned potential (PET-OMat) chose its cut and starting positions, from which r²SCAN relaxed it, with its middle held. A reconstruction may have been missed, and no other thickness was tried.", "The remaining notes are on the crystal's structure and ground state.", "r²SCAN puts the magnetic metals Cr, Fe and Co too low in energy beside many of their compounds, so one that has been made can seem unstable, most of all where that element is among its competing phases.", "r²SCAN can give a metal moments that are too large, or that the real one lacks, and can choose the wrong order."], "caution": "Some of these results are doubtful; see the notes after them.", "values": {"mean_surface_energy_J_per_m2": 1.64, "work_function_eV": [4.17, 1.95], "mean_tensile_surface_stress_averaged_over_directions_N_per_m": 1.0, "outer_atoms_move_out_from_slab_middle_A": [{"Mn": -0.13}, {"La": -0.19}], "moment_within_spheres_of_topmost_atoms_μB": [{"Mn": 3.75, "Co": 1.03}, {"Mn": 3.18, "Co": 1.12}], "their_moment_within_spheres_in_the_crystal_μB": [{"Mn": 3.26, "Co": 1.24}, {"Mn": 3.26, "Co": 1.24}]}, "structure": {"cell": {"a": 4.091, "c": 10.289}, "sites": [["La", "2a", 0, 0, 0], ["Mn", "2c", 0, 0.5, 0.25], ["Co", "2d", 0, 0.5, 0.75], ["Si", "4e", 0, 0, 0.3738]], "relaxed_in": "r²SCAN", "starting_structure": "a calculated one from the Open Quantum Materials Database", "slab": {"atoms": 30, "thickness_A": 11.4, "surface_cell": {"a": 4.09, "b": 11.07, "gamma": 90.0}}}, "ground_state": {"method": "r²SCAN", "program": "dft", "energy_above_hull_meV_per_atom": 27, "magnetic_order": "antiferromagnetic"}, "notes_on_the_results": {"notes": ["The slab was started in the crystal's magnetic order, and no other was tried, but the spins of some Co atoms near a face turned over.", "Another cut of this face gives 1.62 J/m², as the mean of its two sides."]}, "run_times": {"this_property": ["The learned potential PET-OMat, first guess at the structure, which DFT may not use (10 atoms): 11 s on 4 vCPUs (AMD EPYC).", "The learned potential PET-OMat, screening and relaxations of candidate slabs, 3 runs (at most 96 atoms): from 39 s (1 face) to 2.7 min (13 faces) on 16 vCPUs, summing to 4.5 min.", "r²SCAN relaxation in a fixed cell, 5 runs (spin-polarised, cell with vacuum): from 85 s (20 atoms, 81 k-points, 5 steps) to 2.7 min (40 atoms, 49 k-points, 4 steps) on 16 vCPUs (Intel Xeon), summing to 9.6 min.", "r²SCAN relaxation in a fixed cell (80 atoms, 15 k-points, spin-polarised, cell with vacuum, 6 steps): 13 min on 32 vCPUs (Intel Xeon).", "r²SCAN single point, 11 runs (spin-polarised): from 27 s (10 atoms, 1,400 k-points) to 25 min (80 atoms, 28 k-points, cell with vacuum) on 16 vCPUs, summing to 44 min.", "Together these used 23 vCPU-hours.", "These runs were for 6 cuts of its faces together."]}}